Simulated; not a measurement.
{"formula": "RuGe", "space_group": "P2_13", "property": "relaxed structure and formation energy", "method": {"name": "r²SCAN", "program": "dft", "known_error": "On alloys and other crystals with few anions or none in our tests, it missed measured formation enthalpies by 0.05 eV per atom and volumes by 1.5% on average."}, "notes": ["A learned potential took the relaxation's first steps, and DFT finished it. No distortion of lower symmetry was looked for, except any that an order of spins or orbitals brings, so the crystal may be unstable against one.", "The hull is built from a list of measured and predicted phases of these elements, in the same method. Most of those were relaxed by a learned potential and then loosely by DFT, which in a few left the potential's cell as it was.", "In our tests the cohesive energies of 22 transition metals missed by 0.4 eV per atom on average, and a compound carries its elements' errors in proportion.", "The formation energy is relative to hcp Ru and diamond Ge.", "In an intermetallic compound, boride, carbide or silicide of a transition metal, the gap in r²SCAN can be too wide as well as too narrow."], "caution": "Some of these results are doubtful; see the notes after them.", "values": {"formation_energy_eV_per_atom": -0.264, "energy_above_hull_meV_per_atom": 7, "cohesive_energy_eV_per_atom": 5.35, "band_gap_eV": 0.18, "gap_is_direct": false, "least_direct_gap_eV": 0.29, "density_g_per_cm3": 10.09, "volume_Å3_per_atom": 14.3, "magnetic_order": "none", "dimensions_of_bonding": 3, "is_polar": false, "nearest_neighbours_Å": {"Ru–Ge": 2.45}, "neighbours": {"Ru": "7 Ge (1 at 2.45, 3 at 2.47 and 3 at 2.80 Å) and 6 Ru at 2.97 Å", "Ge": "7 Ru (1 at 2.45, 3 at 2.47 and 3 at 2.80 Å)"}, "shortest_distances_of_other_pairs_Å": {"Ge–Ge": 3.02}, "lowest_mixture_of_other_formulas": [{"formula": "Ru2Ge3", "space_group": "Pbcn", "share_of_atoms": 0.833, "formation_energy_eV_per_atom": -0.326, "structure_is_from": "the Materials Project"}, {"formula": "Ru", "share_of_atoms": 0.167}], "energy_above_that_mixture_meV_per_atom": 7}, "measured": ["The measured band gap is 0.15 eV, at an unstated temperature, from transport properties, taken here to be of the form with space group P2_13 (Hohl et al., Journal of Alloys and Compounds, 1998).", "Measurements find no magnetic order, by magnetic susceptibility, on a single crystal (Khan et al., arXiv:1803.05585, 2018).", "The measured melting point is 1778 K, by differential thermal analysis (Perring, thesis, 1997).", "A measured gap includes the effects of vibrations and of spin–orbit coupling, which usually narrow it, and an optical one is lower again by the exciton's binding. Where the gap is indirect, a value that isn't said to be direct or indirect may be the lowest direct gap.", "Measured: band gap 0.15 eV (B20 cubic, ceramic, electrical resistivity)."], "structure": {"cell": {"a": 4.854}, "sites": [["Ru", "4a", 0.3727, 0.3727, 0.3727], ["Ge", "4a", 0.6639, 0.6639, 0.6639]], "relaxed_in": "r²SCAN", "before_relaxation": {"source": "a calculated one from the Materials Project", "space_group": "P2_13", "cell": {"a": 4.857}, "sites": [["Ru", "4a", 0.3725, 0.3725, 0.3725], ["Ge", "4a", 0.664, 0.664, 0.664]]}}, "notes_on_the_results": {"notes": ["With a gap as narrow as this crystal's, r²SCAN can put the wrong valley lowest, as it does in Ge.", "Learned potentials relaxed some other structures of this formula and put them higher, and DFT didn't calculate them, so one may still be lower. The nearest are in space groups Pm-3m and C2/m, and are estimated to lie about 55 and 165 meV per atom higher.", "The relaxed crystal is itself among the listed phases, one from the Materials Project, and the Materials Project or the COD lists a sample in its space group.", "No moments survive from a start with parallel spins.", "The band gap is indirect, from a point near k = (0.21, 0, 0) to a point near k = (0.25, 0.25, 0). The least direct gap lies at a point near k = (0.34, 0, 0.1). Here k is in the reciprocal axes of the conventional cell."]}, "run_times": {"relaxation_and_ground_state": ["r²SCAN single point, 4 runs (8 atoms): from 4 s (5×5×5 k-mesh, spin-polarised, light settings) to 19 s (5×5×5 k-mesh, spin-polarised) on 4 vCPUs, summing to 35 s.", "r²SCAN relaxation (8 atoms, 250 k-points, 5 steps): 32 s on 4 vCPUs (AMD EPYC).", "r²SCAN single point with band energies, 4 runs (8 atoms, 250 k-points): from 7 s (bands at 15 k-points) to 14 s (bands at 71 k-points) on 4 vCPUs (AMD EPYC), summing to 39 s.", "Together these used 7.1 vCPU-minutes."]}}